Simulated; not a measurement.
{"formula": "Ba2GdCl7", "space_group": "P2_1/c", "property": "magnetic ground state among collinear orders", "method": {"name": "r²SCAN+rVV10", "program": "dft", "known_error": "On compounds whose moments are Gd's in our tests, it told rightly whether a magnet has a net moment or is an antiferromagnet in 74 of 88, and gave a net moment to 14 of the 68 antiferromagnets. Its competing phases and elements may have used any of our builds. Put on one zero, their energies agreed within 0.13 meV per atom in nine of ten, but about one magnetic run in fifty ended in another state."}, "notes": ["The moments are spins alone, and a site's is that within a sphere whose radius is about 0.4 of its atom's shortest bond.", "The gap of a halide in r²SCAN+rVV10 is typically 25 to 35% too narrow, by our tests."], "caution": "Some of these results are doubtful; see the notes after them.", "structure": {"cell": {"a": 6.763, "b": 15.57, "c": 10.53, "beta": 90.66}, "sites": [["Ba", "4e", 0.2361, 0.0616, 0.3248], ["Ba", "4e", 0.2369, 0.7209, 0.4486], ["Gd", "4e", 0.2825, 0.1266, 0.7839], ["Cl", "4e", 0.0087, 0.242, 0.305], ["Cl", "4e", 0.0104, 0.1044, 0.5843], ["Cl", "4e", 0.2077, 0.5433, 0.2873], ["Cl", "4e", 0.2171, 0.143, 0.0361], ["Cl", "4e", 0.3582, 0.57, 0.6221], ["Cl", "4e", 0.4954, 0.6036, 0.9297], ["Cl", "4e", 0.4963, 0.727, 0.2014]], "relaxed_in": "r²SCAN+rVV10", "starting_structure": "a measured one from the Crystallography Open Database"}, "values": {"magnetic_order": "ferromagnetic", "kind_of_order_is_decided_in_this_method": false, "net_moment_μB_per_formula_unit": 7.0, "magnetisation_T": 0.29, "site_moments_μB": {"Gd": 6.96}}, "ground_state": {"method": "r²SCAN+rVV10", "program": "dft", "energy_above_hull_meV_per_atom": 0}, "notes_on_the_results": {"notes": ["The lowest orders that were compared lie within 1 meV per magnetic atom of each other, so in this method the crystal would order only below about 10 K, if at all, unless other pairs of spins couple more strongly.", "Learned potentials relaxed some other structures of this formula and put them higher, and DFT didn't calculate them, so one may still be lower.", "The magnetic order is undecided, since the lowest states are too close to rank with confidence. One of them has opposed spins and no net moment, and the values are for another.", "This is the lowest state found from 13 collinear starts. With the full k-points, and relaxed only where that promised a gain, the best other state, in which the share of Gd–Gd pairs that are opposed is none at 6.52 Å, all at 6.68 Å and none at 6.76 Å, lies within 0.1 meV per Gd of it."]}}